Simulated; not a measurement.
{"formula": "Nb2MoIn", "space_group": "P4/mmm", "property": "relaxed structure and formation energy", "method": {"name": "r²SCAN", "program": "dft", "known_error": "On alloys and other crystals with few anions or none in our tests, it missed measured formation enthalpies by 0.05 eV per atom and volumes by 1.5% on average. Its competing phases and elements may have used any of our builds. Put on one zero, their energies agreed within 0.13 meV per atom in nine of ten, but about one magnetic run in fifty ended in another state."}, "notes": ["A learned potential took the relaxation's first steps, and DFT finished it. No distortion of lower symmetry was looked for, except any that an order of spins or orbitals brings, so the crystal may be unstable against one.", "The hull is built from a list of measured and predicted phases of these elements, in the same method. Most of those were relaxed by a learned potential and then loosely by DFT, which in a few left the potential's cell as it was.", "In our tests the cohesive energies of 22 transition metals missed by 0.4 eV per atom on average, and a compound carries its elements' errors in proportion.", "The states at the Fermi level are averaged over about 0.1 eV.", "The formation energy is relative to bcc Nb, bcc Mo and tetragonal In.", "Our list of phases has no other structure of this formula, so none was compared."], "values": {"formation_energy_eV_per_atom": -0.05, "energy_above_hull_meV_per_atom": 72, "cohesive_energy_eV_per_atom": 5.27, "band_gap_eV": 0.0, "states_at_fermi_level_per_eV_per_atom": 0.68, "unenhanced_sommerfeld_coefficient_mJ_per_K2_per_mol_of_atoms": 1.6, "density_g_per_cm3": 9.05, "volume_Å3_per_atom": 18.19, "magnetic_order": "none", "dimensions_of_bonding": 3, "is_polar": false, "nearest_neighbours_Å": {"Nb–Mo": 2.78, "Nb–In": 2.97}, "neighbours": {"Nb": "4 Mo at 2.78 Å, 6 Nb (1 at 2.87, 4 at 3.36 and 1 at 3.56 Å) and 4 In at 2.97 Å", "Mo": "8 Nb at 2.78 Å, 2 In at 3.22 Å and 4 Mo at 3.36 Å", "In": "8 Nb at 2.97 Å, 2 Mo at 3.22 Å and 4 In at 3.36 Å"}, "lowest_mixture_of_other_formulas": [{"formula": "Nb5Mo4", "space_group": "P-3m1", "share_of_atoms": 0.562, "formation_energy_eV_per_atom": -0.125, "structure_is_by_analogy": true}, {"formula": "Nb2In5", "space_group": "P4/mbm", "share_of_atoms": 0.303, "formation_energy_eV_per_atom": -0.135, "structure_is_by_analogy": true}, {"formula": "Nb3In", "space_group": "P4/mmm", "share_of_atoms": 0.135, "formation_energy_eV_per_atom": -0.085, "structure_is_from": "Alexandria"}], "energy_above_that_mixture_meV_per_atom": 72}, "structure": {"cell": {"a": 3.362, "c": 6.436}, "sites": [["Nb", "2g", 0, 0, 0.2232], ["Mo", "1c", 0.5, 0.5, 0], ["In", "1d", 0.5, 0.5, 0.5]], "relaxed_in": "r²SCAN", "before_relaxation": {"source": "a calculated one from the Alexandria database", "space_group": "P4/mmm", "cell": {"a": 3.355, "c": 6.565}, "sites": [["Nb", "2g", 0, 0, 0.2215], ["Mo", "1c", 0.5, 0.5, 0], ["In", "1d", 0.5, 0.5, 0.5]]}}, "notes_on_the_results": {"notes": ["No lower state came from starting with parallel or opposed spins."]}, "run_times": {"relaxation_and_ground_state": ["The learned potential PET-MAD, first guess at the structure, which DFT may not use (4 atoms): 17 s on 4 vCPUs (AMD EPYC).", "r²SCAN single point, 11 runs: from 5 s (4 atoms, 512 k-points, light settings) to 36 s (8 atoms, 216 k-points, spin-polarised, light settings) on 4 vCPUs, summing to 2.5 min.", "r²SCAN relaxation (4 atoms, 512 k-points, 4 steps): 24 s on 4 vCPUs (Intel Xeon).", "r²SCAN relaxation (4 atoms, 2,744 k-points, 5 steps): 17 s on 16 vCPUs (Intel Xeon).", "r²SCAN single point with band energies (4 atoms, 576 k-points, bands at 269 k-points): 33 s on 4 vCPUs (Intel Xeon).", "Together these used 20 vCPU-minutes."]}}